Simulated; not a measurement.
{"formula": "YNiGe3", "space_group": "Cmmm", "property": "barrier to an atom's migration", "of": {"atom": "Ge", "mechanism": "interstitial", "path": "the easiest that leads in all three directions"}, "method": {"name": "r²SCAN in a supercell, on paths from nudged elastic bands in the learned potential PET-MAD", "program": "The DFT code, with UPET 0.3.1 and ASE 3.30 for the paths", "known_error": ""}, "notes": ["The barrier is the least energy, above the lowest form of one isolated interstitial, at which the hops that were found join into one network in three directions. The energy to make the interstitial, its binding to other defects, and zero-point motion are left out.", "The supercell has 90 atoms and repeats every 12.2 Å, with the crystal's lattice held. The interstitial is neutral, since the crystal is a metal.", "The potential's own figures, the hops' lengths and the size corrections come from structures that the learned potential PET-MAD relaxed and DFT didn't. The potential was trained on r²SCAN.", "Each energy has its own size correction, for the strain between the defect and its periodic copies, which the potential finds in a cell of 270 atoms.", "An element's sites are numbered in the order in which the structure lists them.", "The search follows a limited number of forms and hops, and can miss a lower path.", "Fixed settings of the search for hops, unless a run says otherwise: BFGS relaxes the defect's forms to 0.015 eV/Å or for 150 steps, whichever comes first. Each hop is first relaxed halfway along, in up to 5 of the roomiest ways past the atoms in between. Only hops that may bear on a barrier, and a few more, get a band, by one of those ways. Another way gets one only if its middle lies below that band's top, so a lower way can be missed. A band starts with 5 to 9 images between its ends, and has springs of 1 eV/Å² and the improved tangent. FIRE moves it to 0.3 eV/Å or for 25 steps, and then, with its top image climbing and looser limits for the others, to 0.04 eV/Å or for 80 steps. A band that passes a resting place is split there. A top image that hasn't settled is then moved on its own, by BFGS. A hop is given up if its ends relax to other places, if over 0.12 eV/Å is left on its top image, or if an atom jumps over 2.2 Å between images. In a larger cell BFGS relaxes each form and saddle to 0.01 eV/Å or for 110 steps, with a saddle kept from moving along its unstable mode, or along its band if none is found. It counts as lost there if its fastest atom's distance to one of its 4 nearest neighbours changes by over 0.3 Å. Any band still running 120 minutes into the search is stopped, and so is any relaxation at 180 minutes.", "Fixed settings of the denser bands in PET-MAD: up to 12 hops that still have no saddle, and may decide the easiest path or the barrier that was asked for, get such bands from two starts, and keep the lower. Those have 7 to 35 images between their ends, whatever number the run has set, and springs of 5 eV/Å². FIRE moves them whole for up to 250 steps, and only then do their top images climb, by BFGS. They are given up 220 minutes into the search, and in this potential the search's other two limits on time are 180 minutes longer than usual.", "Fixed settings of DFT's correction of a hop: it takes up to 10 quasi-Newton steps, which start from the potential's force constants and move no atom over 0.2 Å. They end once the next is predicted to change the energy by under 0.02 eV, or 0.06 after the last that is allowed, and that change is added. A saddle whose first forces reach 0.15 eV/Å (rms) is also tested by a step off it, if any step is left."], "caution": "Some of these results are doubtful; see the notes after them.", "structure": {"cell": {"a": 4.073, "b": 21.48, "c": 4.082}, "sites": [["Y", "4i", 0, 0.1685, 0], ["Ni", "4j", 0, 0.39, 0.5], ["Ge", "4i", 0, 0.4428, 0], ["Ge", "4j", 0, 0.0574, 0.5], ["Ge", "4j", 0, 0.2837, 0.5]], "relaxed_in": "r²SCAN", "starting_structure": "a calculated one from the Materials Project"}, "values": {"barrier_in_all_three_directions_eV": 1.98, "hops_calculated_in_DFT": [{"between": "form B and form C", "atoms_move_by_Å": [3.27, 1.24], "saddle_above_the_lowest_form_eV": 1.98}, {"between": "form A and form C", "atoms_move_by_Å": [2.8, 2.37], "saddle_above_the_lowest_form_eV": 1.98}], "neighbours_of_the_atom_that_moves_farthest": {"at_the_limiting_saddle": "2 Ni at 2.30 Å, 3 Ge at 2.43 to 2.72 Å and 2 Y at 2.51 to 2.81 Å", "nearest_other_atom_there": "Ge at 3.11 Å", "nearest_Ni_there_had_they_not_moved": "2.19 Å"}, "size_correction_in_the_barrier_eV": -0.06, "by_the_learned_potential_alone": {"barrier_in_all_three_directions_eV": 1.91, "energies_along_the_limiting_hop_without_size_correction_eV": [0.53, 0.57, 0.43, 0.14, 0.0, 0.64, 1.47, 1.97, 1.53, 1.16], "limiting_hop_bows_by_Å": 0.8}}, "ground_state": {"method": "r²SCAN", "program": "dft", "energy_above_hull_meV_per_atom": 0, "magnetic_order": "none"}, "notes_on_the_results": {"notes": ["As the potential relaxes it, without DFT, the interstitial can rest in several forms. Form A is at (0.50, 0.50, 0.00), with 8 Ge at 2.62 Å, 2 Y at 3.50 Å and 8 Ni at 3.75 Å. Form B, which is 0.52 eV higher, is a pair of Ge atoms 2.41 Å apart, in place of one on a site of Ge1. Form C, which is 1.12 eV higher, is at (0.50, 0.19, 0.00), with 2 Ni at 2.53 Å, 3 Ge at 2.54 to 2.82 Å and 3 Y at 2.60 to 2.99 Å. Form D, which is 1.29 eV higher, is at (0.17, 0.25, 0.00), with 4 Ge at 2.55 to 2.62 Å and 2 Y at 2.60 Å. Form E is 1.61 eV higher and F is 2.45 eV higher.", "The path also needs 2 other kinds of hop, with lower saddles, which this calculation left to the potential. As the potential relaxes it, form D has equivalent places 0.7 Å apart, which the search counts as one. No saddle was sought for the step between them, so if the path needs that step, the barrier may be higher.", "In the potential, and before any correction for the cell's size, the limiting hop has a resting place on the way, 1.97 eV below the saddle.", "On the potential's interstitial and saddle, r²SCAN found forces of 0.08 eV/Å (rms). Relaxing them in r²SCAN moved atoms by up to 0.13 Å. That took 1 step for the interstitial and 1 step for the saddle.", "Of 40 candidate hops, the potential has a finished band for 23. The search dropped 2 of the 40 beforehand, for lying over about 5 eV halfway or for sliding to another resting place. With no correction for the cell's size, it has the limiting hop's top at 1.97 eV. The lowest hops that this calculation left to the potential are one from form A to form B, in which 2 atoms move together, by 1.27 and 1.22 Å, with its top at 0.58 eV; one from form B to form B, in which 4 atoms move, but not in step, by 2.22, 2.22, 1.24 and 1.22 Å, at 0.58 eV; one from form B to form B, in which 4 atoms move, but not in step, by 2.22, 2.21, 1.22 and 1.22 Å, at 0.59 eV. Those with no finished band include one from form D to form D, in which 2 atoms move, by 2.26 and 2.25 Å, whose roughly relaxed middle lies at 1.18 eV (though its saddle is probably over 1.35).", "The easiest path, which crosses the crystal along a, takes 0.43 eV, by a calculation that rests partly on structures which only the potential relaxed.", "In the supercell the potential has 0.58 eV for the saddle that limits its own easiest path, and on the same structures, with no atom moved, a second potential, PET-OMat, has 0.36 eV."]}, "run_times": {"this_property": ["The learned potential PET-MAD, relaxations and nudged elastic bands for an interstitial's hops, then single points of the smaller cell in PET-OMat (91 atoms, at least 23 paths, minima and saddles relaxed again with 271 atoms): 4.0 h on 16 vCPUs (Intel Xeon).", "The learned potential PET-MAD, finite-difference Hessian to precondition DFT's steps, 3 runs (91 atoms): 65 to 74 s each on 4 vCPUs (Intel Xeon), summing to 3.5 min.", "r²SCAN single point, 6 runs (91 atoms, 36 k-points): 55 s to 5.2 min each on 16 vCPUs, summing to 14 min.", "Together these used 69 vCPU-hours."]}}